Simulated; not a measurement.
{"formula": "MgCu3Zn3", "space_group": "P6_3/m", "property": "Bader charges", "method": {"name": "r²SCAN, with Bader's analysis of the density", "program": "our DFT code", "known_error": "In our tests on over 100 crystals, our DFT code's and VASP's mean charges of an element differed by 0.01 e in the median, and by about 0.3 e at most, in perchlorates, where our DFT code's match a calculation with all the electrons."}, "notes": ["A Bader charge is not an oxidation state: in a salt it's usually smaller, and in an alloy it also counts how the atoms share the space.", "Our own script averages the atoms' charges, and gives any maximum of the density on a bond between two like atoms of a non-metal or metalloid to those atoms.", "Electrons between the atoms, as in an electride, count as an atom's unless the density has a maximum there."], "values": {"mean_charges_e": {"Mg": 1.58, "Cu": -0.5, "Zn": -0.02}, "mean_basin_volumes_Å3": {"Mg": 5.4, "Cu": 15.4, "Zn": 13.9}}, "structure": {"cell": {"a": 7.087, "c": 4.284}, "sites": [["Mg", "2c", "1/3", "2/3", 0.25], ["Cu", "6h", 0.4694, 0.0897, 0.25], ["Zn", "6h", 0.0236, 0.7887, 0.25]], "relaxed_in": "r²SCAN", "starting_structure": "a calculated one from the Alexandria database"}, "ground_state": {"method": "r²SCAN", "program": "our DFT code", "energy_above_hull_meV_per_atom": 66, "magnetic_order": "none"}, "run_times": {"this_property": ["Our DFT code, r²SCAN single point with Bader charges (14 atoms, 588 k-points): 12 s on 16 vCPUs (AMD EPYC)."]}}